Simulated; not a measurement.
{"formula": "C18H19NO", "space_group": "P-1", "property": "effective masses", "method": {"name": "r²SCAN+rVV10 without spin–orbit coupling or phonons, as the bare bands' conductivity masses, averaged over each edge's carriers at 300 K", "program": "The DFT code and BoltzTraP2 26.3.1"}, "notes": ["A carrier's mass is the harmonic mean over directions.", "The distance to the next band is the least at one k-point, among the states within 0.1 eV of the edge.", "A density-of-states mass gives the effective density of states at 300 K, and can lie under the conductivity mass where a band isn't parabolic.", "Values are capped at 50 mₑ. A heavier mass is only rough, and the interpolation's noise can make it far too light.", "Coordinates of k are in the reciprocal axes of the conventional cell.", "The remaining notes are on the crystal's structure and ground state.", "In a crystal of molecules, the gap in r²SCAN+rVV10 was typically 35 to 45% narrower than by G₀W₀ in our tests."], "caution": "Some of these results are doubtful; see the notes after them.", "structure": {"cell": {"a": 8.052, "b": 10.035, "c": 10.744, "alpha": 64.83, "beta": 72.53, "gamma": 67.79}, "sites": [["C", "2i", 0.0221, 0.1446, 0.3024], ["C", "2i", 0.0389, 0.3764, 0.2896], ["C", "2i", 0.0483, -0.0093, 0.3277], ["C", "2i", 0.0702, 0.0463, 0.7152], ["C", "2i", 0.1024, 0.473, 0.3122], ["C", "2i", 0.1232, 0.2169, 0.3338], ["C", "2i", 0.1135, 0.5836, 0.7868], ["C", "2i", 0.1229, 0.7406, 0.7633], ["C", "2i", 0.2135, 0.932, 0.7806], ["C", "2i", 0.1985, 0.2337, 0.93], ["C", "2i", 0.2413, 0.7777, 0.8048], ["C", "2i", 0.2549, 0.4095, 0.3769], ["C", "2i", 0.2776, 0.1544, 0.3958], ["C", "2i", 0.2865, 0.4662, 0.7543], ["C", "2i", 0.3432, 0.2521, 0.4163], ["C", "2i", 0.3491, 0.3139, 0.8696], ["C", "2i", 0.3893, 0.3466, 0.9833], ["C", "2i", 0.4779, 0.7931, 0.1838], ["H", "2i", 0.0351, 0.5957, 0.2811], ["H", "2i", 0.0534, 0.1661, 0.6933], ["H", "2i", 0.0627, 0.5334, 0.8984], ["H", "2i", 0.0677, 0.3058, 0.9649], ["H", "2i", 0.1557, 0.9006, 0.3827], ["H", "2i", 0.1791, 0.1998, 0.8526], ["H", "2i", 0.235, 0.1304, 1.0206], ["H", "2i", 0.3062, 0.9632, 0.8113], ["H", "2i", 0.2723, 0.4247, 0.0254], ["H", "2i", 0.3054, 0.4831, 0.3968], ["H", "2i", 0.3437, 0.0314, 0.4298], ["H", "2i", 0.3549, 0.6895, 0.8535], ["H", "2i", 0.3646, 0.7432, 0.225], ["H", "2i", 0.4179, 0.619, 0.4521], ["H", "2i", 0.4381, 0.9007, 0.0976], ["H", "2i", 0.4264, 0.2394, 0.0707], ["H", "2i", 0.4641, 0.2067, 0.4633], ["H", "2i", 0.5024, 0.397, 0.9418], ["H", "2i", 0.4988, 0.8205, 0.2651], ["O", "2i", 0.3228, 0.6306, 0.5337], ["N", "2i", 0.3845, 0.4877, 0.6336]], "relaxed_in": "r²SCAN+rVV10", "starting_structure": "a measured one from the Crystallography Open Database"}, "values": {"electron_mass_mₑ": 2.7, "electron_masses_by_direction_mₑ": {"at 7° from a": 1.4, "at 14° from the normal to the ac plane": 3.7, "at 8° from the normal to the ab plane": 9.0}, "electron_density_of_states_mass_mₑ": 2.8, "effective_density_of_conduction_states_at_300_K_per_cm3": 1.2e+20, "conduction_bottom_at": "zone-boundary point k = (0, 0, 0.5)", "distance_to_the_next_conduction_band_eV": 0.1, "hole_mass_mₑ": 16, "hole_masses_by_direction_mₑ": {"at 14° from b": 7.5, "at 23° from the normal to the bc plane": 33, "at 11° from the normal to the ab plane": "over 50"}, "hole_density_of_states_mass_mₑ": 8.7, "effective_density_of_valence_states_at_300_K_per_cm3": 6.4e+20, "valence_top_at": "Γ", "distance_to_the_next_valence_band_eV": 0.01}, "ground_state": {"method": "r²SCAN+rVV10", "program": "dft", "energy_above_hull_meV_per_atom": 177, "magnetic_order": "none"}, "notes_on_the_results": {"notes": ["Holes, whose edge lies at Γ: 7.48 mₑ at 14° from b, 32.7 at 23° from the normal to the bc plane and 56 at 11° from the normal to the ab plane, with a harmonic mean of 16.5. Their density-of-states mass, with all bands and valleys, is 8.69 mₑ. At the edge's own wavevector, the next band lies 0.14 eV lower. Among the states within 0.1 eV of the edge, that vertical distance falls to about 0.01 eV.", "The remaining notes are on the crystal's structure and ground state.", "Its volume ends 7% smaller than in the measured structure from which it began. The calculation leaves out thermal and zero-point expansion."], "on_the_method": {"known_error": "We have no test on crystals of molecules or on bands as narrow as its holes', whose masses depend strongly on the functional, and whose real carriers often hop as small polarons."}}, "run_times": {"this_property": ["r²SCAN+rVV10 single point with band energies, 5 runs (78 atoms, 18 k-points): from 23 s (bands at 42 k-points) to 1.7 min (bands at 320 k-points) on 16 vCPUs, summing to 4.3 min.", "BoltzTraP2, band interpolation and Boltzmann transport (78 atoms, 6 bands, 389 irreducible k-points): 5 s on 4 vCPUs (AMD EPYC).", "Together these used 69 vCPU-minutes."]}}